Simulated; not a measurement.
{"formula": "Sc4Hf2C3S3", "space_group": "C2/c", "property": "plasma frequency and Fermi velocity", "method": {"name": "r²SCAN", "program": "The DFT code and BoltzTraP2 26.3.1", "known_error": "In our tests on 28 metals, its plasma frequencies missed the measured ones by 13% in the median and were mostly too high, most of all in the magnets Fe and FeSn, at 1.7 and 2.6 times the measured."}, "notes": ["BoltzTraP2 interpolated the bands from 448 irreducible k-points. The sums over the Fermi surface are at 300 K, without spin–orbit coupling. The plasma frequency is Drude's, unscreened. All electrons are taken to have one mean free path λ, which isn't calculated. Correlations that make electrons heavier are left out."], "values": {"plasma_frequency_eV": 3.52, "rms_fermi_velocity_1e5_m_per_s": 5.09, "resistivity_times_mean_free_path_1e-16_ohm_m2": 20.8, "lowest_plasma_frequency_eV": 0.71, "highest_plasma_frequency_eV": 4.3, "resistivity_times_mean_free_path_along_best_axis_1e-16_ohm_m2": 14.0, "resistivity_times_mean_free_path_along_worst_axis_1e-16_ohm_m2": 371}, "structure": {"cell": {"a": 10.257, "b": 5.927, "c": 12.432, "beta": 106.04}, "sites": [["Sc", "8f", 0.118, 0.0797, 0.1036], ["Sc", "8f", 0.2137, 0.086, 0.3962], ["Hf", "8f", 0.0526, 0.415, 0.9014], ["C", "4c", 0.25, 0.25, 0], ["C", "8f", 0.0799, 0.2602, 0.5], ["S", "4e", 0, 0.9147, 0.25], ["S", "8f", 0.1656, 0.4179, 0.25]], "relaxed_in": "r²SCAN", "starting_structure": "a calculated one from the Open Quantum Materials Database"}, "ground_state": {"method": "r²SCAN", "program": "dft", "energy_above_hull_meV_per_atom": 54, "magnetic_order": "none"}, "notes_on_the_results": {"notes": ["The plasma frequency is 4.30 eV along a, 4.26 along b and 0.71 normal to the ab plane, with a root mean square of 3.52. On their own k-mesh, these sums have 0.28 states per eV and atom at the Fermi level.", "The resistivity times λ is 14.0 × 10⁻¹⁶ Ω m² along a, 14.3 along b and 371 normal to the ab plane, with a harmonic mean of 20.8."]}, "run_times": {"this_property": ["r²SCAN single point with band energies, 5 runs (24 atoms, 144 k-points): from 29 s (bands at 72 k-points) to 2.1 min (bands at 320 k-points) on 16 vCPUs, summing to 6.9 min.", "BoltzTraP2, band interpolation and Boltzmann transport, 3 runs (24 atoms, 6 bands): from 3 s (72 irreducible k-points) to 7 s (448 irreducible k-points) on 4 vCPUs (AMD EPYC), summing to 15 s.", "Together these used 1.9 vCPU-hours."]}}